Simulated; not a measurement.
{"formula": "AgMnOTe", "space_group": "P4/nmm", "property": "electric field gradients and quadrupole couplings", "method": {"name": "r²SCAN", "program": "dft", "known_error": "In our tests on 74 crystals, none a known magnet or with a U, 83 quadrupole couplings lay typically 10% from the measured ones, but small ones can be far off, and in four salts with nearly degenerate d orbitals Fe's Mössbauer splittings were mostly 1.6 to 3 times too large."}, "notes": ["The gradients are for atoms at rest. Vzz is the tensor's principal value of largest size. A coupling is the size of eQVzz/h, for the isotope's tabulated quadrupole moment Q (Stone, IAEA, INDC(NDS)-0833, 2021).", "Spin–orbit coupling is left out, which can move the gradients at and beside Te. In our tests it moved some heavy elements' by next to nothing, and Bi's in Bi₂Se₃ by over half.", "The gradients are those of the magnetic state, whose order, uneven filling of the orbitals or slight distortion can give a site a gradient or an asymmetry that the structure's symmetry forbids. Where it makes a site's atoms differ, the largest is given. An NQR line leaves out the hyperfine field of that order, which would split it.", "The remaining notes are on the crystal's structure and ground state.", "r²SCAN can give a metal moments that are too large, or that the real one lacks, and can choose the wrong order."], "caution": "Some of these results are doubtful; see the notes after them.", "structure": {"origin_choice": 2, "cell": {"a": 3.958, "c": 10.156}, "sites": [["Ag", "2c", 0.25, 0.25, 0.3655], ["Mn", "2c", 0.25, 0.25, 0.9564], ["O", "2a", 0.75, 0.25, 0], ["Te", "2c", 0.25, 0.25, 0.6769]], "relaxed_in": "r²SCAN", "starting_structure": "a calculated one from the Open Quantum Materials Database"}, "values": {"sites": {"Ag": {"Vzz_1e21_V_per_m2": 4.2, "asymmetry": 0.0}, "Mn": {"Vzz_1e21_V_per_m2": 4.04, "asymmetry": 0.0, "Vzz_axis": "along c", "isotope": "55Mn", "quadrupole_coupling_size_MHz": 32.2, "highest_NQR_line_MHz": 9.67}, "O": {"Vzz_1e21_V_per_m2": -5.66, "asymmetry": 0.0, "isotope": "17O", "quadrupole_coupling_size_MHz": 3.5, "highest_NQR_line_MHz": 1.05}, "Te": {"Vzz_1e21_V_per_m2": -24.8, "asymmetry": 0.0}}}, "ground_state": {"method": "r²SCAN", "program": "dft", "energy_above_hull_meV_per_atom": 81, "magnetic_order": "antiferromagnetic"}, "notes_on_the_results": {"notes": ["By Löwdin's projections, Mn's d orbitals hold 5.22 electrons, and dxy + dx²−y² − (dxz + dyz)/2 − dz² is −0.17, with z along the axis of Vzz. These counts move charge from anions to cations, so they compare only between sites with like neighbours, and to about 0.03 electron. A positive imbalance makes Vzz more positive, but uneven p orbitals, which aren't counted, often outweigh it.", "At Ag, O and Te, a coarser mesh of k-points may change the gradient by up to a quarter, or by 0.04 × 10²¹ V/m² where it is small."]}, "run_times": {"this_property": ["r²SCAN single point with electric field gradients, 2 runs (8 atoms, spin-polarised): 36 s (1,152 k-points) and 70 s (2,560 k-points) on 16 vCPUs (AMD EPYC).", "r²SCAN single point (8 atoms, 588 k-points, spin-polarised): 92 s on 4 vCPUs (AMD EPYC).", "Together these used 34 vCPU-minutes."]}}